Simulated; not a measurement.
{"formula": "CsBe2SbBr8", "space_group": "R-3", "property": "refractive index and optical absorption", "method": {"name": "r²SCAN with spin–orbit coupling, by independent particles, with the shift that would give HSE06's gap without the coupling, and without excitons, local fields or phonons", "program": "dft", "known_error": "In our tests it missed 15 measured gaps of compounds of Tl, Pb or Bi by 0.4 eV on average, mostly too low, and eight refractive indices were 4% too high."}, "notes": ["Each transition is smeared by 0.1 eV, which limits how well an onset is placed.", "The onsets share the error of HSE06's gap. In our tests on 31 oxides and halides of Zn, Cd, Ga, In, Ge, Sn or Sb, HSE06's gap was nearly always narrower than the measured one, by 0.55 eV on average.", "The remaining notes are on the crystal's structure and ground state.", "The gap of a halide in r²SCAN+rVV10 is typically 25 to 35% too narrow, by our tests.", "With spin–orbit coupling a gap in r²SCAN+rVV10 is usually too narrow, so it needn't be nearer the real one than the gap without."], "caution": "The crystal's structure or ground state is in some doubt; see the notes after the results.", "structure": {"cell": {"a": 6.545, "c": 28.805}, "sites": [["Cs", "3a", 0, 0, 0], ["Be", "6c", 0, 0, 0.2502], ["Sb", "3b", 0, 0, 0.5], ["Br", "6c", 0, 0, 0.3229], ["Br", "18f", 0.0131, 0.3269, 0.776]], "relaxed_in": "r²SCAN+rVV10", "starting_structure": "a calculated one from the Alexandria database"}, "values": {"refractive_index_at_long_wavelengths": 2.09, "electronic_permittivity": 4.35, "refractive_index_at_589_nm": 2.21, "refractive_index_at_589_nm_by_polarisation": {"across c": 2.2, "along c": 2.23}, "birefringence_at_long_wavelengths": 0.021, "birefringence_at_589_nm": 0.03, "abbe_number": 10, "onset_of_direct_absorption_at_1_per_μm_eV": 3.24, "onset_above_band_gap_eV": 0.03, "onset_of_direct_absorption_at_10_per_μm_eV": 3.35, "direct_absorption_at_589_nm_per_μm": 0, "efficiency_of_an_ideal_solar_cell_0.5_μm_thick_by_direct_absorption_percent": 2.6}, "ground_state": {"method": "r²SCAN+rVV10", "program": "dft", "energy_above_hull_meV_per_atom": 40, "magnetic_order": "none"}, "notes_on_the_results": {"notes": ["Every transition is moved up by 0.56 eV, which without the coupling would make the least direct gap 3.61 eV, as in HSE06. The coupling narrows r²SCAN's least direct gap by 0.37 eV, to 2.68 eV, which the shift makes 3.24 eV. It narrows r²SCAN's band gap by 0.30 eV, and the same change turns the 3.51 eV in HSE06 into 3.21 eV.", "The polarisations' onsets lie close together: their spread, from where one reaches 1 per μm to where all do, is 0.01 eV.", "Up to 10 eV, the mean ε₂, smoothed by 0.1 eV, has peaks of 5.3 at 4.0 eV and 4.2 at 5.2 eV.", "Without the coupling, by the same functional and shift, absorption would reach 1 per μm at 3.61 eV, which is 0.10 eV above its band gap of 3.51 eV; the index at 589 nm would be 2.19; the Abbe number would be 11.3; a film's efficiency would be 0.8%.", "The remaining notes are on the crystal's structure and ground state.", "The crystal's relaxation moved far from the starting structure."]}, "run_times": {"this_property": ["r²SCAN single point, 2 runs (12 atoms): 12 s (32 k-points) and 31 s (108 k-points) on 4 vCPUs (Intel Xeon).", "r²SCAN single point with band energies (12 atoms, 32 k-points, bands at 52 k-points): 15 s on 16 vCPUs (Intel Xeon).", "r²SCAN single point with band energies, 2 runs (12 atoms, 32 k-points): 23 s (bands at 30 k-points) and 47 s (bands at 46 k-points) on 4 vCPUs (Intel Xeon).", "HSE06 single point with band energies (12 atoms, 32 k-points, bands at 1 k-point): 18 s on 16 vCPUs (Intel Xeon).", "r²SCAN+SOC single point with band energies (12 atoms, 32 k-points, with a search for the band edges over many further k-points): 14 s on 16 vCPUs (Intel Xeon).", "r²SCAN+SOC single point with independent-particle optics (12 atoms, 49 k-points, 1,323-point k-mesh for the optics, 210 bands): 7.5 min on 16 vCPUs (Intel Xeon).", "r²SCAN single point with independent-particle optics (12 atoms, 49 k-points, 1,323-point k-mesh for the optics, 105 bands): 52 s on 16 vCPUs (Intel Xeon).", "r²SCAN single point with independent-particle optics (12 atoms, 49 k-points, 105 bands, k·p interpolation between the k-points): 68 s on 4 vCPUs (Intel Xeon).", "Together these used 2.6 vCPU-hours."]}}